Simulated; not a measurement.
{"formula": "AlRhF6", "space_group": "R-3", "property": "refractive index and optical absorption", "method": {"name": "r²SCAN by independent particles, moved to HSE06's gap, without excitons, local fields, phonons or spin–orbit coupling", "program": "dft", "known_error": "In our tests on 54 crystals with direct gaps over 1.2 eV, it missed the refractive index measured below the gap by 3% on average, while Abbe numbers were about a quarter too high, and absorption near the edge was often only half the measured."}, "notes": ["If this gap lies between the filled and the empty d levels of Rh, excitations within that shell can absorb light far below it.", "The onsets share the error of HSE06's gap. In our tests on 13 compounds of Ru, Rh or Os without moments, to which it gave under 2.3 eV, HSE06's gap was always wider than the measured one, by 0.35 eV on average.", "Coordinates of k are in the reciprocal axes of the conventional cell.", "The remaining notes are on the crystal's structure and ground state.", "In our tests on compounds of Rh, Ir, Pd, Pt or Au with oxygen or a halogen, the gap in r²SCAN was typically 30 to 50% narrower than HSE06's, which may itself be too wide."], "values": {"refractive_index_at_long_wavelengths": 1.61, "electronic_permittivity": 2.59, "refractive_index_at_589_nm": 1.63, "refractive_index_at_589_nm_by_polarisation": {"across c": 1.62, "along c": 1.64}, "birefringence_at_long_wavelengths": 0.013, "birefringence_at_589_nm": 0.016, "abbe_number": 44, "onset_of_direct_absorption_at_1_per_μm_eV": 4.48, "onset_above_band_gap_eV": 0.1, "onset_of_direct_absorption_at_10_per_μm_eV": 4.63, "direct_absorption_at_589_nm_per_μm": 0, "efficiency_of_an_ideal_solar_cell_0.5_μm_thick_by_direct_absorption_percent": 0.0}, "structure": {"cell": {"a": 4.847, "c": 13.091}, "sites": [["Al", "3a", 0, 0, 0], ["Rh", "3b", 0, 0, 0.5], ["F", "18f", 0.0182, 0.3725, 0.7459]], "relaxed_in": "r²SCAN", "starting_structure": "a calculated one from the Alexandria database"}, "ground_state": {"method": "r²SCAN", "program": "dft", "energy_above_hull_meV_per_atom": 40, "magnetic_order": "none"}, "notes_on_the_results": {"notes": ["Every transition is moved up by 1.89 eV, which makes the least direct gap 4.38 eV, as in HSE06. That is also its band gap.", "The transition across r²SCAN's least direct gap, at the zone-boundary point k = (0, 0.5, 1), is forbidden or nearly so: its Kane energy 2|p|²/m is under 0.01 eV. No transition at that point up to 3.0 eV higher has a mean Kane energy of 1 eV.", "The polarisations' onsets lie close together: their spread, from where one reaches 1 per μm to where all do, is 0.06 eV.", "Up to 11 eV, the mean ε₂, smoothed, has peaks of 1.1 at 4.7 eV, 4.6 at 7.8 eV and 3.3 at 9.5 eV."]}, "run_times": {"this_property": ["HSE06 single point with band energies (8 atoms, 100 k-points, bands at 2 k-points): 11 s on 16 vCPUs (AMD EPYC).", "r²SCAN single point with independent-particle optics, 2 runs (8 atoms, 6×6×6 k-mesh): 7 s (1 k-point for the optics, 17 empty bands) and 4.4 min (27 empty bands) on 4 vCPUs (AMD EPYC).", "Together these used 21 vCPU-minutes."]}}